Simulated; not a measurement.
{"formula": "Rb3NaAg2Bi2", "space_group": "Pm", "property": "refractive index and optical absorption", "method": {"name": "r²SCAN with spin–orbit coupling, by independent particles, with the shift that would give HSE06's gap without the coupling, and without excitons, local fields or phonons", "program": "dft", "known_error": "In our tests it missed 15 measured gaps of compounds of Tl, Pb or Bi by 0.4 eV on average, mostly too low, and eight refractive indices were 4% too high."}, "notes": ["Each transition is smeared by 0.1 eV, which limits how well an onset is placed.", "The remaining notes are on the crystal's structure and ground state.", "With spin–orbit coupling a gap in r²SCAN+rVV10 is usually too narrow, so it needn't be nearer the real one than the gap without."], "caution": "The crystal's structure or ground state is in some doubt; see the notes after the results.", "structure": {"cell": {"a": 6.498, "b": 6.245, "c": 7.255, "beta": 103.53}, "sites": [["Rb", "1a", 0, 0, 0], ["Rb", "1a", 0.3789, 0, 0.6765], ["Rb", "1b", 0.107, 0.5, 0.348], ["Na", "1b", 0.7419, 0.5, 0.6647], ["Ag", "2c", 0.5533, 0.2423, 0.1892], ["Bi", "1a", 0.8226, 0, 0.4648], ["Bi", "1b", 0.3271, 0.5, 0.9016]], "relaxed_in": "r²SCAN+rVV10", "starting_structure": "a calculated one from the Open Quantum Materials Database"}, "values": {"refractive_index_at_long_wavelengths": 3.0, "electronic_permittivity": 8.99, "refractive_index_at_589_nm": 3.67, "refractive_index_at_589_nm_by_polarisation": {"at 26° from a": 2.93, "along b": 3.72, "at 39° from c": 4.25}, "birefringence_at_long_wavelengths": 0.573, "birefringence_at_589_nm": 1.315, "abbe_number": null, "onset_of_direct_absorption_at_1_per_μm_eV": 1.19, "onset_above_band_gap_eV": 0.32, "onset_of_direct_absorption_at_10_per_μm_eV": 1.61, "direct_absorption_at_589_nm_per_μm": 30, "efficiency_of_an_ideal_solar_cell_0.5_μm_thick_by_direct_absorption_percent": 21.9}, "ground_state": {"method": "r²SCAN+rVV10", "program": "dft", "energy_above_hull_meV_per_atom": 31, "magnetic_order": "none"}, "notes_on_the_results": {"notes": ["Every transition is moved up by 0.12 eV, which without the coupling would make the least direct gap 1.32 eV, as in HSE06. The coupling narrows r²SCAN's least direct gap by 0.26 eV, to 0.94 eV, which the shift makes 1.06 eV. It narrows r²SCAN's band gap by 0.27 eV, and the same change turns the 1.13 eV in HSE06 into 0.87 eV.", "Some polarisation reaches 1 per μm at 1.14 eV, and at 1.27 eV all of them do, a spread of 0.13 eV. The first polarisation lies at 34° from a and the last at 12° from c, 82° apart.", "Up to 8 eV, the mean ε₂, smoothed by 0.1 eV, has a peak of 13 at 2.6 eV.", "Light of 589 nm lies above the direct gap, so the index there is the real part of a complex one, which we haven't tested and which can change fast with the wavelength. The mean index doesn't rise from 656 nm to 486, where it is 3.76 and 3.21, so it has no Abbe number.", "Sunlight (AM1.5G) offers 52.1 mA/cm² above the band gap of 0.87 eV, of which a film 500 nm thick on a mirror, with no reflection at its front, absorbs 41.2 by direct transitions. With only the radiative loss of a perfect absorber with that gap, a film's efficiency would be 21.9%.", "Without the coupling, by the same functional and shift, absorption would reach 1 per μm at 1.58 eV, which is 0.45 eV above its band gap of 1.13 eV; the spread between polarisations would be 0.18 eV; at 589 nm the absorption would be 27 per μm and the index 4.24; a film's efficiency would be 21.9%.", "The remaining notes are on the crystal's structure and ground state.", "At its size, the gap in r²SCAN+rVV10 is typically 20 to 40% too narrow, by our tests, and can be under half the real one."]}, "run_times": {"this_property": ["r²SCAN single point, 2 runs (8 atoms): 12 s (36 k-points) and 33 s (126 k-points) on 4 vCPUs (Intel Xeon).", "r²SCAN single point with band energies (8 atoms, 36 k-points, bands at 100 k-points): 9 s on 16 vCPUs (AMD EPYC).", "r²SCAN single point with band energies (8 atoms, 36 k-points, bands at 25 k-points): 23 s on 4 vCPUs (Intel Xeon).", "HSE06 single point with band energies (8 atoms, 64 k-points, bands at 1 k-point): 27 s on 16 vCPUs (Intel Xeon).", "r²SCAN+SOC single point with band energies (8 atoms, 36 k-points, with a search for the band edges over many further k-points): 24 s on 16 vCPUs (Intel Xeon).", "r²SCAN+SOC single point with independent-particle optics (8 atoms, 144 k-points, 1,152-point k-mesh for the optics, 202 bands): 12 min on 16 vCPUs (Intel Xeon).", "r²SCAN single point with independent-particle optics (8 atoms, 144 k-points, 1,152-point k-mesh for the optics, 101 bands): 2.0 min on 16 vCPUs (Intel Xeon).", "r²SCAN single point with independent-particle optics (8 atoms, 60 k-points, 30-point k-mesh for the optics, 101 bands, k·p interpolation between the k-points): 68 s on 4 vCPUs (Intel Xeon).", "Together these used 4.1 vCPU-hours."]}}